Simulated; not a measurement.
{"formula": "NdCrS3", "space_group": "Pnma", "property": "Bader charges", "method": {"name": "r²SCAN, with Bader's analysis of the density", "program": "our DFT code", "known_error": "In our tests on ten compounds of lanthanides with 4f in the core, our DFT code's charge on the lanthanide was 0.03 to 0.08 e higher than VASP's, and no other element's differed by more."}, "notes": ["Sites are numbered by element in the order of the structure's list, and are given only where an element's atoms differ by 0.05 e or more.", "A Bader charge is not an oxidation state: in a salt it's usually smaller, and in an alloy it also counts how the atoms share the space.", "Our own script averages the atoms' charges, and gives any maximum of the density on a bond between two like atoms of a non-metal or metalloid to those atoms.", "The remaining notes are on the crystal's structure and ground state.", "The measured crystal that matches it was made under high pressure, and may be only metastable at normal pressure.", "Nd is calculated as trivalent, with its 4f electrons held in the core, so their moment and levels are left out. Its PAW file is pslibrary's, regenerated with an added f projector that was set by agreement with VASP.", "r²SCAN can choose the wrong magnetic order, or give one to a crystal that really has none."], "caution": "The crystal's structure or ground state is in some doubt; see the notes after the results.", "values": {"mean_charges_e": {"Nd": 1.96, "Cr": 1.4, "S": -1.12}, "charges_of_unlike_sites_e": {"S1": -1.19, "S2": -1.11, "S3": -1.05}, "mean_basin_volumes_Å3": {"Nd": 17.9, "Cr": 9.7, "S": 22.8}}, "structure": {"cell": {"a": 7.729, "b": 3.777, "c": 13.154}, "sites": [["Nd", "4c", 0.0907, 0.25, 0.171], ["Cr", "4c", 0.3452, 0.25, 0.9484], ["S", "4c", 0.1955, 0.25, 0.7899], ["S", "4c", 0.3374, 0.25, 0.5047], ["S", "4c", 0.4831, 0.25, 0.1097]], "relaxed_in": "r²SCAN", "starting_structure": "a measured one from the Crystallography Open Database"}, "ground_state": {"method": "r²SCAN", "program": "our DFT code", "energy_above_hull_meV_per_atom": 0, "magnetic_order_without_4f_moments": "antiferromagnetic"}, "notes_on_the_results": {"notes": ["The remaining notes are on the crystal's structure and ground state.", "Against the structure on which the magnetic orders were first compared, the lowest one's relaxation strains the crystal by up to 1.1% and shifts atoms by up to 0.05 Å.", "Without a U, the gap in r²SCAN of a compound with moments on an open d shell can be several times too narrow."]}, "run_times": {"this_property": ["Our DFT code, r²SCAN single point with Bader charges (20 atoms, 120 k-points, spin-polarised): 40 s on 16 vCPUs (AMD EPYC)."]}}